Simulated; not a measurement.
{"formula": "PtAu2F6", "space_group": "P2_1/c", "property": "spin–orbit splittings at the band edges", "method": {"name": "r²SCAN with spin–orbit coupling", "program": "dft", "known_error": "In our tests on 11 semiconductors with no atom heavier than tellurium, r²SCAN's split-off energies were typically 5% under the measured ones (in Carrier and Wei, arXiv:cond-mat/0403409), while its gaps are usually too narrow, and its spin splittings have had only one test against measurement (Sakano et al., arXiv:1205.3005)."}, "notes": ["The bands, and so the gap, were made self-consistent with spin–orbit coupling, with no atom moved.", "The crystal has an inversion, which with time reversal keeps every level twofold, so no band's spins are split.", "Coordinates of k are in the reciprocal axes of the conventional cell."], "caution": "The crystal's structure or ground state is in some doubt; see the notes after the results.", "structure": {"cell": {"a": 5.413, "b": 5.523, "c": 8.653, "beta": 98.77}, "sites": [["Pt", "2a", 0, 0, 0], ["Au", "4e", 0.4569, 0.1961, 0.7503], ["F", "4e", 0.0222, 0.5079, 0.7249], ["F", "4e", 0.2152, 0.2135, 0.5328], ["F", "4e", 0.3064, 0.6943, 0.5302]], "relaxed_in": "r²SCAN+rVV10", "starting_structure": "a calculated one from the Alexandria database"}, "values": {"r²SCAN_gap_without_the_coupling_eV": 0.69, "r²SCAN_gap_with_the_coupling_eV": 0.63, "valence_top_at": "Γ", "conduction_bottom_at": "zone-boundary point k = (0.5, 0.5, 0)", "valence_spin_splitting_meV": 0, "valence_spin_splitting_coefficient_α_eV_Å": 0, "conduction_spin_splitting_meV": 0, "conduction_spin_splitting_coefficient_α_eV_Å": 0}, "ground_state": {"method": "r²SCAN+rVV10", "program": "dft", "energy_above_hull_meV_per_atom": 66, "magnetic_order": "none"}, "notes_on_the_results": {"notes": ["Without the coupling, neither edge is a threefold level that lies clear of the other bands, so no split-off energy is given.", "The remaining notes are on the crystal's structure and ground state.", "The crystal's relaxation moved far from the starting structure.", "In our tests on compounds of Rh, Ir, Pd, Pt or Au with oxygen or a halogen, so narrow a gap in r²SCAN+rVV10 was typically 45 to 65% narrower than HSE06's, which may itself be too wide."]}, "run_times": {"this_property": ["r²SCAN single point (18 atoms, 36 k-points): 13 s on 4 vCPUs (AMD EPYC).", "r²SCAN single point (18 atoms, 168 k-points): 14 s on 16 vCPUs (AMD EPYC).", "r²SCAN single point with band energies, 2 runs (18 atoms, 90 k-points): 12 s (bands at 21 k-points) and 17 s (bands at 175 k-points) on 16 vCPUs (AMD EPYC).", "r²SCAN single point with band energies (18 atoms, 90 k-points, bands at 11 k-points): 25 s on 4 vCPUs (AMD EPYC).", "r²SCAN+SOC single point with band energies (18 atoms, 60 k-points, with a search for the band edges over many further k-points): 29 s on 16 vCPUs (AMD EPYC).", "Together these used 22 vCPU-minutes."]}}